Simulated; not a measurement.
{"formula": "CoGaCr2O6", "space_group": "R3", "property": "surface energy and band edges", "of": {"face": "(1 0 -1 4)", "terminations": ["half a plane of O, with 2 O at 0.85 Å and Co at 1.04 Å beneath it as cut", "half a plane of O, with 2 O at 0.79 Å and 2 Cr at 1.04 Å beneath it as cut"]}, "method": {"name": "r²SCAN+U (U = 2.3 eV on Co and 1 eV on Cr) on a slab, with HSE06 for the band edges that are marked so", "program": "dft"}, "notes": ["The cut leaves half of one plane on each side, and a face that ends in a whole plane can have very different values.", "The cut breaks 11.2 Cr–O (1.98 to 2.02 Å), 8.4 Co–O (1.93 to 1.95 Å) and 2.8 Ga–O (2.09 Å) bonds per nm², for the two new faces together.", "The slab's two sides differ, so its energy and stress are their means, and any pair of numbers is in the order of the terminations.", "With a U, the d or f electrons at a face may have several states, and no other was sought.", "The slab is bare and stoichiometric. A learned potential (PET-OMat) chose its cut and starting positions, from which r²SCAN+U relaxed it, with its middle held.", "The remaining notes are on the crystal's structure and ground state.", "In our tests on oxides, the gap in r²SCAN with a U missed measured ones by 0.5 eV on average, and was about as often too wide as too narrow.", "r²SCAN+U can choose the wrong magnetic order, or give one to a crystal that really has none."], "caution": "Some of these results are doubtful; see the notes after them.", "structure": {"cell": {"a": 4.944, "c": 13.394}, "sites": [["Co", "3a", 0, 0, 0], ["Ga", "3a", 0, 0, 0.4888], ["Cr", "3a", 0, 0, 0.1971], ["Cr", "3a", 0, 0, 0.6915], ["O", "9b", 0.0027, 0.3011, 0.0947], ["O", "9b", 0.0098, 0.6978, 0.5961]], "relaxed_in": "r²SCAN+U (U = 2.3 eV on Co and 1 eV on Cr)", "starting_structure": "a calculated one from the Alexandria database", "slab": {"atoms": 60, "thickness_A": 15.8, "surface_cell": {"a": 4.94, "b": 7.25, "gamma": 90.0}}}, "values": {"mean_surface_energy_J_per_m2": null, "ionisation_energy_eV": null, "electron_affinity_eV": null}, "ground_state": {"method": "r²SCAN+U", "program": "dft", "energy_above_hull_meV_per_atom": 58, "magnetic_order": "ferromagnetic"}, "notes_on_the_results": {"notes": ["The slab, or the cell that it's set against, may not have kept the crystal's state of spins and orbitals, since the slab has under a quarter of that cell's gap. So its figures are unreliable, and none is given as a value."], "on_the_method": {"known_error": "None applies, since it gives no value."}}, "run_times": {"this_property": ["The learned potential PET-OMat, first guess at the structure, which DFT may not use (10 atoms): 14 s on 4 vCPUs (AMD EPYC).", "The learned potential PET-OMat, screening and relaxations of candidate slabs, 5 runs (at most 96 atoms): from 43 s (1 face) to 3.9 min (14 faces) on 16 vCPUs, summing to 9.7 min.", "r²SCAN+U single point, 30 runs (spin-polarised): from 29 s (10 atoms, 336 k-points) to 41 min (60 atoms, 88 k-points, cell with vacuum) on 16 vCPUs, summing to 4.5 h.", "r²SCAN+U single point, 5 runs (10 atoms, spin-polarised): from 80 s (120 k-points) to 97 s (150 k-points) on 4 vCPUs (Intel Xeon), summing to 7.3 min.", "r²SCAN+U single point (120 atoms, 49 k-points, spin-polarised, cell with vacuum): 83 min on 32 vCPUs (Intel Xeon).", "r²SCAN+U relaxation in a fixed cell, 8 runs (spin-polarised, cell with vacuum): from 67 s (30 atoms, 16 k-points, 7 steps) to 33 min (80 atoms, 20 k-points, 7 steps) on 16 vCPUs, summing to 72 min.", "r²SCAN+U single point with band energies, 3 runs (spin-polarised, cell with vacuum): from 9.8 min (50 atoms, 36 k-points, bands at 38 k-points) to 40 min (60 atoms, 88 k-points, bands at 29 k-points) on 16 vCPUs (Intel Xeon), summing to 67 min.", "r²SCAN+U single point with band energies (10 atoms, 100 k-points, bands at 1 k-point, spin-polarised): 74 s on 4 vCPUs (Intel Xeon).", "HSE06 single point with band energies (10 atoms, 100 k-points, bands at 8 k-points, spin-polarised): 48 s on 16 vCPUs (AMD EPYC).", "HSE06 single point, 3 runs (spin-polarised, cell with vacuum): from 12 min (30 atoms, 16 k-points) to 17 min (40 atoms, 15 k-points) on 16 vCPUs, summing to 44 min.", "Together these used 169 vCPU-hours.", "These runs were for 8 cuts of its faces together."]}}